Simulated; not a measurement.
{"fragment": "Al(CH3)2Cl", "formula": "AlC2H6Cl", "covered_by": "dmap*, 4 in the cell, or 2.2 a nm²", "abbreviations": {"dmap": "1-dimethylamino-2-propoxide, C5H12NO"}, "face": "θ-CuAl₂(001)", "about": "Part of a network of reactions for the thermal atomic layer deposition of CuAl2 on itself. The slab was cut from the crystal at rev-vdW-DF2's lattice (a = 6.044, c = 4.870 Å), and is 7.1 Å thick, with its lowest 55% of atoms held and Al outermost. In rev-vdW-DF2 it had the lowest surface energy of 29 endings of 9 low-index faces that aren't polar, each in its smallest cell, at chemical potentials midway between those of the film's equilibria with its two neighbouring solids. In rev-vdW-DF2's tests of this slab with Cl, CO and an adatom, a finer k-mesh than the energies' moved an energy of adsorption by up to 0.07 eV (5.8%), a wider cell (where the site was the same) by 0.02 eV (1.8%), and more held layers by 0.10 eV (8.0%), where the percentages are of those energies' mean size. The film is taken to be this form of the crystal, though it may grow in another, or be amorphous.", "method": "Plane-wave PAW DFT in our DFT code. rev-vdW-DF2 made the structures and vibrations, from starts that learned potentials proposed, and r²SCAN+rVV10, optB88-vdW and RPBE are single points on those structures. optB88-vdW is close kin to rev-vdW-DF2, so their agreement shows little. RPBE has no dispersion, so it binds large fragments too weakly, to the slab and to each other. A star marks what is adsorbed. Energies are electronic, with no zero-point energy unless they say so. PET-MAD ran with D3 dispersion. The slab is Al80Cu30, with its lowest 60 atoms held, in a cell of 1.83 nm² by 27.5 Å, with a dipole correction. Its k-mesh is 2×2 shifted for structures and 3×3 for energies, which are extrapolated from a Gaussian smearing of 0.2 eV. Each energy had a search for lower electronic states. rev-vdW-DF2's also tested for a magnet, and the other methods have spin only where it found one. In a bond or a structure the slab's atoms are marked (s) and the layer's (l), and z is from the slab's highest atom under the layer alone. Atoms count as bonded within 1.22 times the sum of their covalent radii plus 0.1 Å, and hollows of different stacking aren't told apart. Wavenumbers are with the slab held still, so by the reduced mass the stretch of a bond to one of its atoms is too low, by up to about half where that atom is much the lighter. The layer is held still too, so the stretch of a heavy atom's bond to one of its light atoms can be several times too low. The layer's copies are spectators, and whatever the equation names is added to them. Every structure has that same count, which stay whole on the slab but are arranged anew, and its energy is taken against the layer alone, as its own search arranged it, which needn't be the lowest way. What is added can squeeze the spectators into the rest of a small cell, which can cost more than on a wide face at this coverage. Only a metal atom that is added, bare or in a complex, may bond to spectators, and not if one of its ligands is their like. Any other bond to one counts as another species, and so as another step. Whether such a layer would form, or last at a process's temperature, isn't tested here.", "the_layer_alone_in_rev-vdW-DF2": {"copies_by_their_bonds": {"N to 1 Al; O to 2 Al": 2, "O to 2 Al": 1, "N to 1 Al; O to 1 Al": 1}, "it_rebuilds_the_face": "It moves atoms of the slab by up to about 0.8 Å."}, "known_errors": ["Against 9 binding energies of H, O and small molecules on Ru, Rh and Ir, derived from measurements, the mean absolute error was 0.33 eV (29% of the mean size) in rev-vdW-DF2, 0.49 (43%) in r²SCAN+rVV10, 0.33 (29%) in optB88-vdW and 0.29 (25%) in RPBE. In rev-vdW-DF2, all of them were too strong. RPBE's error is mostly that of NH₃ and two alkanes, which it binds too weakly or not at all. In rev-vdW-DF2, 7 differences between them of over 0.2 eV (0.61 on average) were 25% off, and 100% had the right sign. So rev-vdW-DF2 missed our pass mark (0.2 eV and 25%, with differences under 50% off and 85% right in sign). Trends between faces are barely tested. No measured case had a halogen, a precursor or a large ligand, or was on Mo or a compound.", "In all 26 whole reactions that were checked against tabulated enthalpies (of metal halides, carbonyls and RuO₄), all four methods put the way from the gaseous precursor to the film too far uphill, by a mean 1.6 to 1.9 eV a molecule (47% to 57% of the mean size). Their spread doesn't show this error, and how it's shared among the steps is unknown.", "That check is of clean faces. Among spectators only two values were checked, water's binding among O on Ru and CO's barrier to burning among O on Rh (with 0.44 of a layer, against the measured 0.5), and the mean absolute error was 0.18 eV (20% of the mean size) in rev-vdW-DF2, 0.33 (37%) in r²SCAN+rVV10, 0.18 (21%) in optB88-vdW and 0.27 (30%) in RPBE. These are too few for a pass.", "A lower arrangement may exist. A fragment that is no step's reactant has seldom had such a start.", "Of 161 random states and tops on covered faces, a search twice as long from another seed found one lower by over 0.1 eV for 29 (18%), by 1.12 eV at most, and only a higher one for 25. It found one for 1 of the 2 that had none.", "In 14 random cases with no spin in the narrower cells, VASP's r²SCAN+rVV10 gave the saddles' heights over their two ends within 0.008 eV of this program's on average (1.0% of their mean size), and 0.04 eV at worst."], "search": "The learned potential PET-MAD relaxed 112 starts, and then 112 changes to the lowest. The starts brought the free molecule down onto the layer or into a hole in it, or took its poses from the clean face, so a lower form may lie behind a barrier. Some were set aside, as it broke up (1 start). Another learned potential relaxed the lowest again. DFT relaxed 4 of the proposed structures.", "reaction": "Al(CH3)2Cl(g) → Al(CH3)2Cl*", "its_energy_eV": {"covered": {"rev-vdW-DF2": -1.34, "r²SCAN+rVV10": -1.51, "optB88-vdW": -1.49, "RPBE": -0.41, "range": "1.10 eV, 93% of their mean size (0.17 eV without RPBE)", "signs": "agree"}, "clean": {"rev-vdW-DF2": -1.33, "r²SCAN+rVV10": -1.44, "optB88-vdW": -1.39, "RPBE": -0.57}}, "rise_from_the_clean_face_eV": {"rev-vdW-DF2": -0.01, "r²SCAN+rVV10": -0.07, "optB88-vdW": -0.1, "RPBE": 0.16, "range": "0.26 eV, of values near zero (0.09 eV without RPBE)", "signs": "differ, but only by RPBE's"}, "entrance": "PET-MAD pressed the molecule through the layer onto the slab and lifted it off in several ways, and DFT relaxed only the highest point of the lowest one or two, with the height of its centre held and springs that keep its bonds from stretching far, which can raise it. A point whose layer then moved by over 0.8 Å is passed over, so the easiest way in may be lower. It lay 7.3 Å from the slab, and at -0.10 eV against the free molecule in rev-vdW-DF2. So no clear barrier over the gas was seen, but the potential may hide one further in. The layer moved by up to 0.5 Å in that relaxation, so a point further in may lie higher.", "in_rev-vdW-DF2": {"bonded": "it lies clear of the slab; Al to a spectator's N", "bonded_on_the_clean_face": "Al to 2 Al; Cl to 1 Al", "bonds_to_the_slab_Å": "none, and the nearest contact is 6.08 Å", "own_bonds_Å": {"Al1–C2": 1.97, "Al1–C6": 1.98, "Al1–Cl10": 2.19}, "bader_charge_e": -0.01, "bader_charges_e": {"Al1": 2.33, "C2": -0.69, "C6": -0.68, "Cl10": -0.83}, "work_function_eV": {"the_layer_alone": 2.15, "with_it": 2.86}, "wavenumbers_cm-1": "36 53 78 110 125 146 166 175 196 211 262 399 576 583 603 675 677 712 1188 1193 1402 1411 1412 1420 2916 2921 2976 2979 2996 3016", "to_the_nearest_spectators_Å": ["Al1–N(l) 2.09", "Cl10–H(l) 2.94", "Cl10–H(l) 3.22"], "structure_Å": "Al1 0.00 0.00 5.65; C2 0.86 1.70 6.17; H3 0.92 1.70 7.27; H4 0.28 2.60 5.90; H5 1.88 1.83 5.79; C6 -1.52 -0.53 6.79; H7 -1.83 -1.59 6.66; H8 -2.42 0.09 6.66; H9 -1.22 -0.42 7.84; Cl10 1.42 -1.65 5.37; N(l) -0.81 0.06 3.72; H(l) 3.60 -0.96 3.53; H(l) 0.62 -4.32 3.75"}, "notes": ["Some of the clean face's values are from a cell of another width.", "Al(CH3)2Cl* is bound differently on the clean face (Al to 2 Al; Cl to 1 Al), so the two faces' values are of unlike states."], "doubts": ["Some of these results are doubtful; see the notes after them."], "notes_on_the_results": {"doubts": ["Al(CH3)2Cl*, with the layer, moves an atom of the slab by about 0.85 Å, so it doesn't simply lie on the face as that was cut."]}, "run_times": ["a search for a fragment's layers with the learned potential PET-MAD (300 atoms): 11,188 s on 16 vCPUs (AMD EPYC).", "anneals by molecular dynamics, and relaxations with a learned potential, and not DFT (186 atoms): 157 s on one shared H100.", "relaxations with a learned potential, and not DFT, 2 runs (186 to 196 atoms): 2 s each on one shared H100.", "rev-vdW-DF2 relaxation of a slab in our DFT code, 8 runs (186 to 196 atoms): 207 to 972 s each on 16 vCPUs (AMD EPYC, Intel Xeon).", "rev-vdW-DF2 single point on a slab in our DFT code, with a search for lower electronic states, 4 runs (186 to 196 atoms): 49 to 339 s each on 16 vCPUs (AMD EPYC, Intel Xeon).", "a search for a fragment's poses with the learned potential PET-MAD (120 atoms): 1,114 s on 16 vCPUs (AMD EPYC).", "a search for a fragment's poses among spectators with the learned potential PET-MAD (196 atoms): 4,322 s on 16 vCPUs (AMD EPYC).", "r²SCAN+rVV10 single point on a slab in our DFT code, with a search for lower electronic states, 4 runs (186 to 196 atoms): 252 to 806 s each on 16 vCPUs (AMD EPYC, Intel Xeon).", "optB88-vdW single point on a slab in our DFT code, with a search for lower electronic states, 4 runs (186 to 196 atoms): 106 to 190 s each on 16 vCPUs (AMD EPYC).", "RPBE single point on a slab in our DFT code, with a search for lower electronic states, 4 runs (186 to 196 atoms): 84 to 368 s each on 16 vCPUs (AMD EPYC, Intel Xeon).", "rev-vdW-DF2 force constants of an adsorbate by finite differences in our DFT code, 2 runs (196 atoms): 1,307 to 3,638 s each on 16 vCPUs (AMD EPYC, Intel Xeon).", "rev-vdW-DF2 relaxation with a molecule's height held in our DFT code, with the learned potential PET-MAD choosing the steps, 2 runs (196 atoms): 238 to 946 s each on 16 vCPUs (AMD EPYC, Intel Xeon).", "a run of our DFT code that needed more memory, 2 runs (186 to 196 atoms): 304 to 387 s each on 16 vCPUs (Intel Xeon).", "rev-vdW-DF2 single point on a slab in our DFT code, with a search for lower electronic states, 2 runs (186 to 196 atoms): 187 to 543 s each on 32 vCPUs (AMD EPYC, Intel Xeon)."]}